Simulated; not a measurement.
{"series": "About 12 foreign atoms per nm² between two crystals of NiSi(010)", "what_changes": "their element", "about": "These values are gathered from the members' own records, and the series may have further members that aren't given here. A pair of members is compared in the methods that have both. The methods disagree on it if two put it in opposite orders, each by more than any stated margin, and it's otherwise too close to tell if one is within that margin. Signs are counted likewise. A percentage is null where the mean size is within the margin. Agreement between methods doesn't show that they're right.", "quantities": [{"quantity": "the specific resistance at 300 K, in fΩ m²", "methods_and_checks": ["Landauer transmission at zero bias between perfect leads, by plane-wave DFT, with every method on one structure. The value is 1/G − (1/G₁ + 1/G₂)/2, where G₁ and G₂ are the ballistic conductances of the two leads alone. A join with foreign atoms is in the lowest form that was found with the conductors' faces free to rearrange, and not as a process would leave it. Leads of one conductor are aligned or twinned, so their clean join has no ordinary grain boundary and little or no resistance, whereas two conductors' has its own. Its values can differ twofold between nearly tied forms, or between repeats. This method missed its lab check. On sharp joins of 27 pairs of elemental metals, the main method differed from the resistances measured in cold, mostly sputtered multilayers by a factor of 1.8 on average, with 16 too high, and several off by over threefold. A magnet counted by a quarter of the sum of its two spins' resistances. Without the 4 pairs that mix most in those samples the mean factor was 1.6. Where two pairs' measurements differ by over 75%, it ordered them rightly 83% of the time. Through a layer of h-BN it was many orders of magnitude under the one measurement, whose transferred sheet may not have been in clean contact. We found no usable measurement for a conducting liner, a residue or a compound's join."], "members": [{"member": "C", "note": "It has 12.3 per nm². From the bottom up, the repeat's layers of atoms around the C are 4 Ni + 4 Si / 4 Ni + 4 Si / 3 Ni + 3 Si + 1 C / 6 C + 2 Ni + 2 Si (over 0.7 Å) / 4 Ni + 4 Si / 4 Ni + 4 Si, with 1.6, 1.6, 1.6, 1.7 and 1.6 Å between their mean heights. Those foreign atoms have 6 bonds to each other. The plane there that the fewest bonds between the leads' atoms cross has 40% as many as in the lower crystal, counting a bond as fading from 2.33 to 2.6 Å. Other forms, in r²SCAN: 2.05 (0.03 J/m² higher) and 1.87 (0.13 J/m² higher).", "r²SCAN": 2.16, "PBEsol": 2.08, "LAK": 2.24}, {"member": "F", "note": "It has 12.3 per nm². From the bottom up, the repeat's layers of atoms around the F are 4 Ni + 4 Si / 4 Ni + 4 Si / 3 F / 4 F / 4 Ni + 4 Si / 4 Ni + 4 Si, with 1.5, 1.6, 0.7, 1.6 and 1.5 Å between their mean heights. One plane there is crossed by no bond of under 2.6 Å between the leads' atoms. Other forms, in r²SCAN: 34.4 (0.03 J/m² higher).", "r²SCAN": 15.5, "PBEsol": 13.3, "LAK": 15.6}, {"member": "N", "note": "It has 12.3 per nm². From the bottom up, the repeat's layers of atoms around the N are 4 Ni + 4 Si / 4 Ni + 4 Si / 6 Ni + 4 Si + 1 N (over 1.0 Å) / 6 N + 6 Si + 2 Ni (over 1.0 Å) / 5 Ni + 3 Si / 4 Ni + 4 Si, with 1.7, 1.9, 2.6, 2.1 and 1.6 Å between their mean heights. The plane there that the fewest bonds between the leads' atoms cross has 20% as many as in the lower crystal, counting a bond as fading from 2.33 to 2.6 Å. Other forms, in r²SCAN: 3.61 (0.07 J/m² higher).", "r²SCAN": 5.13, "PBEsol": 4.69, "LAK": 5.45}], "agreement": {"margin": 0.02, "all methods": {"on_each_member's_sign": {"agree": 3, "disagree": 0}, "on_each_pair's_order": {"agree": 3, "disagree": 0}}, "PBEsol against r²SCAN": {"on_each_member's_sign": {"agree": 3, "disagree": 0}, "on_each_pair's_order": {"agree": 3, "disagree": 0}, "mean_difference": -0.907, "mean_absolute_difference_as_percent_of_the_mean_size": 11.9, "mean_absolute_difference_in_changes_between_members_as_percent_of_their_mean_size": 15.9}, "LAK against r²SCAN": {"on_each_member's_sign": {"agree": 3, "disagree": 0}, "on_each_pair's_order": {"agree": 3, "disagree": 0}, "mean_difference": 0.167, "mean_absolute_difference_as_percent_of_the_mean_size": 2.2, "mean_absolute_difference_in_changes_between_members_as_percent_of_their_mean_size": 1.8}}}, {"quantity": "the least work of separation that was found, with the foreign atoms free to take either face, in J/m²", "methods_and_checks": ["Plane-wave DFT, at 0 K, with the other methods as single points. A join with foreign atoms is in the lowest form that was found with the conductors' faces free to rearrange, and not as a process would leave it. Leads of one conductor are aligned or twinned, so their clean join has no ordinary grain boundary and little or no resistance, whereas two conductors' has its own. Its values can differ twofold between nearly tied forms, or between repeats. The work of separation is the least that was found for a cut at the join, with the foreign atoms free to take any place on either face, so a fast crack may need more. The leads' atoms only relax after each such move, though that can rebuild a face. None comes from or goes to the bulk on parting, so the faces keep any vacancies of the join. Works of adhesion missed our lab check, on 12 similar pairs, nearly all with Cu. Clean cells at 0 K differed from the measurements, most of which were made hot, by 99% of their size on average (10 too high)."], "members": [{"member": "C", "note": "It has 12.3 per nm². From the bottom up, the repeat's layers of atoms around the C are 4 Ni + 4 Si / 4 Ni + 4 Si / 3 Ni + 3 Si + 1 C / 6 C + 2 Ni + 2 Si (over 0.7 Å) / 4 Ni + 4 Si / 4 Ni + 4 Si, with 1.6, 1.6, 1.6, 1.7 and 1.6 Å between their mean heights. Those foreign atoms have 6 bonds to each other. The plane there that the fewest bonds between the leads' atoms cross has 40% as many as in the lower crystal, counting a bond as fading from 2.33 to 2.6 Å. On parting, 2 Ni + 1 Si of the leads moved by over 1 Å (up to 2.2), and the work includes whatever that rebuilding gains.", "r²SCAN": 2.57, "PBEsol": 2.75, "RPBE": 1.96}, {"member": "F", "note": "It has 12.3 per nm². From the bottom up, the repeat's layers of atoms around the F are 4 Ni + 4 Si / 4 Ni + 4 Si / 3 F / 4 F / 4 Ni + 4 Si / 4 Ni + 4 Si, with 1.5, 1.6, 0.7, 1.6 and 1.5 Å between their mean heights. One plane there is crossed by no bond of under 2.6 Å between the leads' atoms. A small or negative work, as in PBEsol and RPBE, is unsure, since these methods have no long-range dispersion and only r²SCAN relaxed the gap. A negative one can mean that the rearranged halves lie lower, or that the faces repel at that gap in that method.", "r²SCAN": 0.26, "PBEsol": 0.14, "RPBE": -0.21}, {"member": "N", "note": "It has 12.3 per nm². From the bottom up, the repeat's layers of atoms around the N are 4 Ni + 4 Si / 4 Ni + 4 Si / 6 Ni + 4 Si + 1 N (over 1.0 Å) / 6 N + 6 Si + 2 Ni (over 1.0 Å) / 5 Ni + 3 Si / 4 Ni + 4 Si, with 1.7, 1.9, 2.6, 2.1 and 1.6 Å between their mean heights. The plane there that the fewest bonds between the leads' atoms cross has 20% as many as in the lower crystal, counting a bond as fading from 2.33 to 2.6 Å. On parting, 1 Ni of the leads moved by over 1 Å (up to 1.3), and the work includes whatever that rebuilding gains.", "r²SCAN": 1.94, "PBEsol": 2.12, "RPBE": 1.32}], "agreement": {"margin": 0.05, "all methods": {"on_each_member's_sign": {"agree": 2, "disagree": 1}, "on_each_pair's_order": {"agree": 3, "disagree": 0}}, "PBEsol against r²SCAN": {"on_each_member's_sign": {"agree": 3, "disagree": 0}, "on_each_pair's_order": {"agree": 3, "disagree": 0}, "mean_difference": 0.08, "mean_absolute_difference_as_percent_of_the_mean_size": 10.1, "mean_absolute_difference_in_changes_between_members_as_percent_of_their_mean_size": 13.0}, "RPBE against r²SCAN": {"on_each_member's_sign": {"agree": 2, "disagree": 1}, "on_each_pair's_order": {"agree": 3, "disagree": 0}, "mean_difference": -0.567, "mean_absolute_difference_as_percent_of_the_mean_size": 35.6, "mean_absolute_difference_in_changes_between_members_as_percent_of_their_mean_size": 6.5}}}]}